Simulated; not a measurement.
{"step": "CH3I* → CH3* + I*", "face": "CoAl(110)", "about": "Part of a network of reactions for the thermal atomic layer deposition of CoAl on itself. The slab was cut from the crystal at rev-vdW-DF2's lattice (a = 2.839 Å), and is 6.2 Å thick, with its lowest 50% of atoms held and Al and Co outermost. It's the face that NiAl and RhAl have lowest in rev-vdW-DF2, and its surface energy is 5% above that of CoAl's own lowest, (210), at the middle of the film's range of chemical potentials. In rev-vdW-DF2's tests of this slab with Cl, CO and an adatom, a finer k-mesh than the energies' moved an energy of adsorption by up to 0.02 eV (0.8%), a wider cell (where the site was the same) by 0.006 eV (0.3%), and more held layers by 0.04 eV (1.9%), where the percentages are of those energies' mean size. The clean slab has no moment in rev-vdW-DF2, but r²SCAN+rVV10 has a magnetic state that is 41 meV an atom lower, which isn't used.", "method": "Plane-wave PAW DFT in our DFT code. rev-vdW-DF2 made the structures and vibrations, from starts that learned potentials proposed, and r²SCAN+rVV10, optB88-vdW and RPBE are single points on those structures. optB88-vdW is close kin to rev-vdW-DF2, so their agreement shows little, and RPBE has no dispersion, so it binds large fragments too weakly. A star marks what is adsorbed. Each fragment is alone in its cell on a clean face, where a film that grows is crowded and rough. Energies are electronic, with no zero-point energy unless they say so. The slab is Al32Co32, with its lowest 32 atoms held, in a cell of 0.91 nm² by 22.5 Å, with a dipole correction. Its k-mesh is 2×2 shifted for structures and 3×3 shifted for energies, which are extrapolated from a Gaussian smearing of 0.2 eV. Each energy had a search for lower electronic states. rev-vdW-DF2's also tested for a magnet, and the other methods have spin only where it found one. Wavenumbers are with the slab held still, so by the reduced mass the stretch of a bond to one of its atoms is too low, by up to about half where that atom is much the lighter. Reactants and products are each at their lowest found, and apart, from runs that aren't among those timed here. Free molecules and solids were relaxed in rev-vdW-DF2 too, in cells and meshes of their own, and each method has one cutoff for them and the slab. Atoms count as bonded within 1.22 times the sum of their covalent radii plus 0.1 Å, and hollows of different stacking aren't told apart.", "search": "The learned potential PET-MAD began 18 scans and 40 guesses with the bonds half made, and refined the lowest, which it also tried at 24 other places. Another learned potential climbed from 32 copies of the lowest tops. DFT tried 4 of the lowest paths, and a lower one may exist. Moves between sites and conformers are taken to be faster than the step. One calculator jumped between all these structures, which is the likely cause of any warning on its trajectory's energy.", "known_errors": ["Against 15 barriers of small molecules on Ru, Rh, Ir and NiAl, derived from measurements (three are those of functionals that match molecular beams, one of them RPBE), the mean absolute error was 0.41 eV (46% of the mean size) in rev-vdW-DF2, 0.50 (55%) in r²SCAN+rVV10, 0.35 (39%) in optB88-vdW and 0.16 (18%) in RPBE. On average rev-vdW-DF2 put the 7 from the gas 0.56 eV (77%) too low, the 5 splittings on the surface 0.29 eV (31%) too low and the 3 recombinations 0.28 eV (22%) too high. In rev-vdW-DF2, 29 differences between them of over 0.2 eV (0.87 on average) were 58% off, and 86% had the right sign. So rev-vdW-DF2 missed our pass mark (0.2 eV and 25%, with differences under 50% off and 85% right in sign). RPBE met it. Trends between faces are barely tested. No measured case had a halogen, a precursor or a large ligand, or was on Mo or a silicide.", "A random 162 steps were searched again on PET-MAD alone, about three times as hard and from another seed. In rev-vdW-DF2 its top was over 0.1 eV lower (about 14% of a typical barrier) in 24, and that much higher in 11. Only 10 of the lower ones were converged saddles that lead to the products, and those were at most 0.5 eV lower.", "As a test of the program alone, VASP made r²SCAN+rVV10 single points on the same structures for 1099 steps of smaller fragments without spin. Its barriers differed from our DFT code's by a mean 0.004 eV (0.6% of their mean size), and by at most 0.03."], "outcome": "The top is a saddle that was converged on DFT's forces, with a negative curvature along its mode. DFT relaxations from its two sides gave the structures before and after it. Those could stop at 0.05 eV/Å, so either may be a shelf and no true minimum.", "top_above_the_reactants_eV": {"rev-vdW-DF2": 0.5, "r²SCAN+rVV10": 0.58, "optB88-vdW": 0.47, "RPBE": 0.45, "range": "0.13 eV, 26% of their mean size (0.11 eV without RPBE)"}, "top_above_the_free_molecule_eV": {"rev-vdW-DF2": -0.52, "r²SCAN+rVV10": -0.66, "optB88-vdW": -0.49, "RPBE": 0.16, "range": "0.82 eV, 179% of their mean size (0.17 eV without RPBE)", "signs": "differ, but only by RPBE's"}, "reaction_energy_eV": {"rev-vdW-DF2": -1.65, "r²SCAN+rVV10": -1.85, "optB88-vdW": -1.59, "RPBE": -1.42, "range": "0.43 eV, 26% of their mean size (0.26 eV without RPBE)", "signs": "agree"}, "rates": {"about": "By transition-state theory, at kT/h over the highest in free energy of the top and the two sides, with no tunnelling, diffusion or count of equivalent paths. Where two fragments meet, a constant is per site, and is to be multiplied by both coverages. The adsorbate's atoms vibrate harmonically on a rigid slab, with imaginary modes and those under 50 cm⁻¹ raised to that, which understates the entropy of what is loosely bound.", "°C": [200, 300, 400], "forward": {"rev-vdW-DF2_zero_point_change_to_the_top_eV": -0.08, "rev-vdW-DF2_prefactor_over_the_top_at_300_°C_per_s": "9.7e+12", "log10_rate_constant_per_s": {"rev-vdW-DF2": [8.3, 9.2, 9.8], "r²SCAN+rVV10": [7.5, 8.5, 9.3], "optB88-vdW": [8.8, 9.6, 10.1], "RPBE": [8.9, 9.7, 10.2], "range": [1.4, 1.2, 0.9], "range_without_RPBE": [1.3, 1.1, 0.8]}}, "backward": {"rev-vdW-DF2_zero_point_change_to_the_top_eV": -0.01, "rev-vdW-DF2_prefactor_over_the_top_at_300_°C_per_s": "7.4e+13", "log10_rate_constant_per_s": {"rev-vdW-DF2": [-9.1, -5.0, -2.1], "r²SCAN+rVV10": [-12.0, -7.4, -4.2], "optB88-vdW": [-8.0, -4.1, -1.4], "RPBE": [-6.1, -2.5, 0.0], "range": [5.9, 4.9, 4.2], "range_without_RPBE": [4.0, 3.3, 2.8]}}, "from_the_gas": {"about": "Of an ideal gas that is trapped at every collision, and then either leaves or takes this step, on 15 sites a nm².", "collisions_per_site_and_s_at_10_Pa": [6800.0, 6200.0, 5700.0], "log10_chance_per_collision": {"rev-vdW-DF2": [0.0, 0.0, 0.0], "r²SCAN+rVV10": [0.0, 0.0, 0.0], "optB88-vdW": [0.0, 0.0, 0.0], "RPBE": [-4.0, -3.6, -3.3], "range": [4.0, 3.6, 3.3], "range_without_RPBE": [0.0, 0.0, 0.0]}}}, "in_rev-vdW-DF2": {"apart": {"CH3I*": "I to 2 Al and 2 Co", "CH3*": "C to 1 Al and 2 Co", "I*": "I to 2 Al and 2 Co"}, "along_the_path": {"before": {"eV_against_the_top_on_the_structures_mesh": -0.49, "parting_C1–I5_Å": 2.24, "bonded": "I to 2 Al and 2 Co"}, "top": {"eV_against_the_top_on_the_structures_mesh": 0.0, "parting_C1–I5_Å": 2.89, "bonded": "I to 2 Al and 2 Co"}, "after": {"eV_against_the_top_on_the_structures_mesh": -2.09, "parting_C1–I5_Å": 3.78, "bonded": "C to 1 Al and 2 Co; I to 2 Al and 2 Co"}}, "at_the_top": {"bonds_to_the_slab_Å": {"I5–Co(s)": [2.54, 2.54], "I5–Al(s)": [2.9, 3.03]}, "own_bonds_Å": {"C1–H2": 1.09, "C1–H3": 1.09, "C1–H4": 1.09}, "bader_charge_e": -0.35, "bader_charges_e": {"C1": -0.19, "H2": 0.02, "H3": 0.04, "H4": 0.04, "I5": -0.26}, "work_function_eV": {"clean": 5.0, "with_it": 4.51}, "d_band_centre_of_the_bonded_atoms_when_clean_eV": -0.72, "moment_of_the_cell_μB": 0.52, "largest_move_of_a_slab_atom_Å": 0.13, "wavenumbers_cm-1": "239i 60 66 73 80 119 166 444 466 861 1357 1365 2996 3152 3153", "structure_Å": "C1 0.00 0.00 2.90; H2 -0.50 0.28 3.83; H3 0.94 0.51 2.69; H4 -0.05 -1.05 2.63; I5 -2.26 1.57 2.01; Al(s) -4.05 2.85 -0.07; Al(s) -0.59 0.39 -0.04; Co(s) -1.54 2.74 -0.13; Co(s) -3.12 0.51 -0.13"}}, "notes": ["No barrier was sought between the gas and its adsorbed state."], "doubts": ["Some of these results are doubtful; see the notes after them."], "notes_on_the_results": {"doubts": ["The top has a moment, but r²SCAN+rVV10 would make the whole slab a magnet. So that method ran without spin, and its energy includes rev-vdW-DF2's change with spin, of -0.01 eV.", "The top had the program's warning on its electronic state: unconfirmed state."]}, "run_times": ["a search for a fragment's poses with the learned potential PET-MAD (69 atoms): 207 s on 16 vCPUs (AMD EPYC).", "a search for a step's saddles with the learned potential PET-MAD (69 atoms): 933 s on 16 vCPUs (AMD EPYC).", "rev-vdW-DF2 search for a saddle and its ends in our DFT code, with the learned potential PET-MAD choosing the steps, 2 runs (69 atoms): 501 to 821 s each on 16 vCPUs (AMD EPYC).", "rev-vdW-DF2 relaxation of a slab in our DFT code (64 atoms): 17 s on 16 vCPUs (AMD EPYC).", "rev-vdW-DF2 single point on a slab in our DFT code, with a search for lower electronic states, 4 runs (64 to 69 atoms): 11 to 609 s each on 16 vCPUs (AMD EPYC).", "r²SCAN+rVV10 single point on a slab in our DFT code, with a search for lower electronic states, 2 runs (64 to 69 atoms): 62 to 87 s each on 16 vCPUs (AMD EPYC).", "optB88-vdW single point on a slab in our DFT code, with a search for lower electronic states, 2 runs (64 to 69 atoms): 23 to 935 s each on 16 vCPUs (AMD EPYC).", "RPBE single point on a slab in our DFT code, with a search for lower electronic states, 2 runs (64 to 69 atoms): 15 to 1,139 s each on 16 vCPUs (AMD EPYC).", "searches for saddles and their ends with a learned potential, and not DFT (69 atoms): 51 s on one shared H100.", "rev-vdW-DF2 force constants of an adsorbate by finite differences in our DFT code (69 atoms): 332 s on 16 vCPUs (AMD EPYC)."]}